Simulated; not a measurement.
{"formula": "V4Mo2O13", "space_group": "P1", "property": "relaxed structure and formation energy", "method": {"name": "r²SCAN+U (U = 1 eV on V and 2.7 eV on Mo)", "program": "dft", "known_error": "On oxides and halides with a U in our tests, it missed measured formation enthalpies by 0.03 eV per atom and volumes by 1% on average. Its competing phases and elements may have used any of our builds. Put on one zero, their energies agreed within 0.13 meV per atom in nine of ten, but about one magnetic run in fifty ended in another state."}, "notes": ["The hull is built from a list of measured and predicted phases of these elements, in the same method. Most of those were relaxed by a learned potential and then loosely by DFT, which in a few left the potential's cell as it was.", "The energies of the metals with a U, and of O₂, F₂ and Cl₂, each have a shift that is fitted to measured formation enthalpies.", "A label such as V1 counts that element's sites, in the structure's order.", "The formation energy is relative to V's fitted energy, Mo's fitted energy and O₂'s fitted energy.", "Our list of phases has no other structure of this formula, so none was compared.", "In our tests on oxides, the gap in r²SCAN with a U missed measured ones by 0.5 eV on average, and was about as often too wide as too narrow.", "r²SCAN+U can choose the wrong magnetic order, or give one to a crystal that really has none."], "caution": "Some of these results are doubtful; see the notes after them.", "values": {"formation_energy_eV_per_atom": -2.182, "energy_above_hull_meV_per_atom": 101, "band_gap_eV": 0.41, "gap_is_direct": false, "least_direct_gap_eV": 0.43, "density_g_per_cm3": 4.25, "volume_Å3_per_atom": 12.4, "magnetic_order": "ferromagnetic", "kind_of_order_is_decided_in_this_method": false, "net_moment_μB_per_formula_unit": 6.0, "dimensions_of_bonding": 3, "is_polar": true, "nearest_neighbours_Å": {"V–O": 1.65, "Mo–O": 1.73}, "neighbours": {"V1": "6 O at 1.81 to 2.19 Å [VO₆ octahedron, uneven bonds, angles 76 to 110°]", "V2": "5 O at 1.67 to 2.02 Å", "V3": "6 O (5 at 1.65 to 2.08 and 1 at 2.38 Å) [VO₆ octahedron, uneven bonds, angles 73 to 109°]", "V4": "6 O at 1.84 to 2.10 Å [VO₆ octahedron, uneven bonds, angles 80 to 97°]", "Mo1 and Mo2": "4 O at 1.73 to 1.82 Å [MoO₄ tetrahedron, angles 105 to 112°]", "O1, O3 and O5": "1 Mo at 1.80 to 1.82 Å and 2 V at 2.02 to 2.19 Å", "O2, O6, O9 and O11": "1 Mo at 1.73 to 1.75 Å and 1 V at 1.98 to 2.08 Å (Mo–O–V 129 to 149°)", "O4": "1 Mo at 1.81 Å and 2 V at 2.03 and 2.38 Å", "O7": "2 V at 1.80 and 1.84 Å (132° apart)", "O8 and O13": "2 V (1 at 1.65 to 1.67 and 1 at 2.05 to 2.10 Å) (171 to 178° apart)", "O10": "2 V at 1.81 Å (170° apart)", "O12": "3 V (1 at 1.92, 1 at 1.97 and 1 at 2.03 Å)"}, "shortest_distances_of_other_pairs_Å": {"V–V": 3.0, "V–Mo": 3.26}, "lowest_mixture_of_other_formulas": [{"formula": "VO2", "space_group": "P2_1/c", "share_of_atoms": 0.474, "formation_energy_eV_per_atom": -2.465, "structure_is_from": "our own calculations"}, {"formula": "VMoO5", "space_group": "P4/n", "share_of_atoms": 0.368, "formation_energy_eV_per_atom": -2.148, "structure_is_from": "the Materials Project"}, {"formula": "MoO2", "space_group": "P4_2/mnm", "share_of_atoms": 0.158, "formation_energy_eV_per_atom": -2.052, "structure_is_from": "the Materials Project"}], "energy_above_that_mixture_meV_per_atom": 101}, "structure": {"cell": {"a": 5.064, "b": 5.226, "c": 9.137, "alpha": 99.43, "beta": 89.63, "gamma": 98.81}, "sites": [["V", "1a", 0, 0, 0], ["V", "1a", 0.1394, 0.7737, 0.6768], ["V", "1a", 0.5086, 0.2395, 0.2517], ["V", "1a", 0.7331, 0.1103, 0.6195], ["Mo", "1a", 0.0408, 0.718, 0.3205], ["Mo", "1a", 0.4609, 0.5124, 0.9103], ["O", "1a", 0.0115, 0.912, 0.5005], ["O", "1a", 0.2089, 0.4558, 0.3297], ["O", "1a", 0.2061, 0.9255, 0.1949], ["O", "1a", 0.2867, 0.321, 0.0391], ["O", "1a", 0.2827, 0.778, 0.8833], ["O", "1a", 0.4775, 0.3031, 0.7445], ["O", "1a", 0.4722, 0.8203, 0.6048], ["O", "1a", 0.602, 0.1795, 0.4139], ["O", "1a", 0.7123, 0.597, 0.2584], ["O", "1a", 0.7369, 0.122, 0.1122], ["O", "1a", 0.7894, 0.6347, 0.9693], ["O", "1a", 0.9353, 0.0217, 0.7832], ["O", "1a", 0.9712, 0.4698, 0.6383]], "relaxed_in": "r²SCAN+U (U = 1 eV on V and 2.7 eV on Mo)", "before_relaxation": {"source": "a calculated one from the Open Quantum Materials Database", "space_group": "P1", "cell": {"a": 5.061, "b": 5.117, "c": 9.102, "alpha": 100.04, "beta": 90.2, "gamma": 98.63}, "sites": [["V", "1a", 0, 0, 0], ["V", "1a", 0.1858, 0.8144, 0.6791], ["V", "1a", 0.4971, 0.2432, 0.254], ["V", "1a", 0.7614, 0.1521, 0.6218], ["Mo", "1a", 0.0315, 0.7212, 0.3252], ["Mo", "1a", 0.4621, 0.5091, 0.9156], ["O", "1a", 0.0419, 0.9495, 0.5023], ["O", "1a", 0.1815, 0.4393, 0.339], ["O", "1a", 0.1993, 0.9121, 0.1908], ["O", "1a", 0.2835, 0.3391, 0.0531], ["O", "1a", 0.3, 0.7939, 0.8906], ["O", "1a", 0.4548, 0.2837, 0.7454], ["O", "1a", 0.5039, 0.8112, 0.6052], ["O", "1a", 0.5954, 0.1875, 0.4227], ["O", "1a", 0.6915, 0.6186, 0.2701], ["O", "1a", 0.7182, 0.1153, 0.1106], ["O", "1a", 0.7999, 0.6151, 0.9691], ["O", "1a", 0.947, 0.0454, 0.7912], ["O", "1a", 0.9769, 0.4979, 0.6423]]}}, "notes_on_the_results": {"notes": ["DFT reaches this structure both by itself and after a learned potential has taken the relaxation's first steps. No distortion of lower symmetry was looked for, except any that an order of spins or orbitals brings, so the crystal may be unstable against one.", "Through its 5 to 6 O, each V shares edges with 1 to 2 V, and corners with 2 to 4 V (V–O–V 132 to 178°) and 2 to 4 Mo. Through its 4 O, each Mo shares corners with 6 V.", "The magnetic order is undecided, since the lowest states are too close to rank with confidence.", "The gap depends on the order: in r²SCAN+U and on the same k-points, another state, with opposed spins and no net moment, has a gap that is 0.16 eV wider.", "Occupations of the d shells' natural orbitals, out of 1 for each spin, with U = 2.7 eV on Mo and 1 eV on V: V1, majority 0.96, 0.92, 0.29, 0.25, 0.21 and minority 0.21, 0.17, 0.11, 0.09, 0.06; V2, majority 0.92, 0.39, 0.33, 0.28, 0.26 and minority 0.28, 0.27, 0.24, 0.20, 0.11; V3, majority 0.92, 0.40, 0.33, 0.31, 0.25 and minority 0.29, 0.25, 0.20 × 2, 0.10; V4, majority 0.93, 0.90, 0.29, 0.27, 0.20 and minority 0.23, 0.18, 0.12, 0.09, 0.06. Other sites are left out.", "The electrons with a U may settle in several states, and this is the lowest that a search found in this cell.", "The band gap is indirect, from Γ to the zone-boundary point k = (0.5, −0.5, 0.5). Both edges of the gap belong to the majority spin. The least direct gap within one spin lies at Γ. Here k is in the reciprocal axes of the conventional cell."]}, "run_times": {"relaxation_and_ground_state": ["The learned potential PET-OMat, first guess at the structure, which DFT may not use (19 atoms): 13 s on 4 vCPUs (Intel Xeon).", "r²SCAN+U single point, 7 runs (19 atoms, spin-polarised): from 18 s (24 k-points, light settings) to 4.2 min (192 k-points) on 4 vCPUs, summing to 9.7 min.", "r²SCAN+U single point (19 atoms, 192 k-points, spin-polarised): 5 s on one H100 GPU.", "r²SCAN+U single point, 48 runs: from 10 s (19 atoms, 90 k-points, light settings) to 2.6 min (38 atoms, 96 k-points, spin-polarised) on 16 vCPUs, summing to 42 min.", "r²SCAN+U search for the lowest filling of the orbitals, 3 runs (19 atoms, 12 k-points, spin-polarised, light settings): 52 s to 8.9 min each on 4 vCPUs, summing to 14 min.", "r²SCAN+U relaxation, 5 runs (spin-polarised): from 81 s (19 atoms, 90 k-points, 11 steps) to 5.0 min (38 atoms, 48 k-points, 11 steps) on 16 vCPUs (AMD EPYC), summing to 15 min.", "r²SCAN+U relaxation, 3 runs (spin-polarised): from 8 s (19 atoms, 50 k-points, 14 steps) to 10 s (38 atoms, 48 k-points, 9 steps) on one H100 GPU, summing to 27 s.", "r²SCAN+U single point with band energies (19 atoms, 192 k-points, bands at 297 k-points, spin-polarised): 2.1 min on 16 vCPUs (Intel Xeon).", "r²SCAN+U single point with band energies (19 atoms, 192 k-points, bands at 70 k-points, spin-polarised): 5 s on one H100 GPU.", "Together these used 17 vCPU-hours and 38 s of an H100."]}}